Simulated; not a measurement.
{"step": "SiH3F* → SiH3* + F*", "face": "CoSi₂(111)", "about": "Part of a network of reactions for the thermal atomic layer deposition of CoSi2 on itself. The slab was cut from the crystal at rev-vdW-DF2's lattice (a = 5.349 Å), and is 10.7 Å thick, with its lowest 50% of atoms held and Si outermost. In rev-vdW-DF2 it had the lowest surface energy of 18 endings of 9 low-index faces that aren't polar, each in its smallest cell, at chemical potentials midway between those of the film's equilibria with its two neighbouring solids. In rev-vdW-DF2's tests of this slab with Cl, CO and an adatom, a finer k-mesh than the energies' moved an energy of adsorption by up to 0.02 eV (1.6%), a wider cell (where the site was the same) by 0.01 eV (1.2%), and more held layers by 0.09 eV (7.5%), where the percentages are of those energies' mean size.", "method": "Plane-wave PAW DFT in our DFT code. rev-vdW-DF2 made the structures and vibrations, from starts that learned potentials proposed, and r²SCAN+rVV10, optB88-vdW and RPBE are single points on those structures. optB88-vdW is close kin to rev-vdW-DF2, so their agreement shows little, and RPBE has no dispersion, so it binds large fragments too weakly. A star marks what is adsorbed. Each fragment is alone in its cell on a clean face, where a film that grows is crowded and rough. Energies are electronic, with no zero-point energy unless they say so. The slab is Co36Si72, with its lowest 54 atoms held, in a cell of 1.12 nm² by 27.5 Å, with a dipole correction. Its k-mesh is 2×2 shifted for structures and 3×3 shifted for energies, which are extrapolated from a Gaussian smearing of 0.2 eV. Each energy had a search for lower electronic states. rev-vdW-DF2's also tested for a magnet, and the other methods have spin only where it found one. Wavenumbers are with the slab held still, so by the reduced mass the stretch of a bond to one of its atoms is too low, by up to about half where that atom is much the lighter. Reactants and products are each at their lowest found, and apart, from runs that aren't among those timed here. For a metal complex that any cycle doses, a whole silane, H2, O2, O3 and N2O, that is only among the forms in which it lands from the gas. Free molecules and solids were relaxed in rev-vdW-DF2 too, in cells and meshes of their own, and each method has one cutoff for them and the slab. Atoms count as bonded within 1.22 times the sum of their covalent radii plus 0.1 Å, and hollows of different stacking aren't told apart.", "search": "The learned potential PET-MAD began 18 scans and 40 guesses with the bonds half made, and refined the lowest, which it also tried at 24 other places. Another learned potential climbed from 32 copies of the lowest tops. DFT tried 1 of the lowest paths, and a lower one may exist. Moves between sites and conformers are taken to be faster than the step. One calculator jumped between all these structures, which is the likely cause of any warning on its trajectory's energy.", "known_errors": ["Against 15 barriers of small molecules on Ru, Rh, Ir and NiAl, derived from measurements (three are those of functionals that match molecular beams, one of them RPBE), the mean absolute error was 0.41 eV (46% of the mean size) in rev-vdW-DF2, 0.50 (55%) in r²SCAN+rVV10, 0.35 (39%) in optB88-vdW and 0.16 (18%) in RPBE. On average rev-vdW-DF2 put the 7 from the gas 0.56 eV (77%) too low, the 5 splittings on the surface 0.29 eV (31%) too low and the 3 recombinations 0.28 eV (22%) too high. In rev-vdW-DF2, 29 differences between them of over 0.2 eV (0.87 on average) were 58% off, and 86% had the right sign. So rev-vdW-DF2 missed our pass mark (0.2 eV and 25%, with differences under 50% off and 85% right in sign). RPBE met it. Trends between faces are barely tested. No measured case had a halogen, a precursor or a large ligand, or was on Mo or a silicide.", "A random 162 steps were searched again on PET-MAD alone, about three times as hard and from another seed. In rev-vdW-DF2 its top was over 0.1 eV lower (about 14% of a typical barrier) in 24, and that much higher in 11. Only 10 of the lower ones were converged saddles that lead to the products, and those were at most 0.5 eV lower.", "As a test of the program alone, VASP made r²SCAN+rVV10 single points on the same structures for 1099 steps of smaller fragments without spin. Its barriers differed from our DFT code's by a mean 0.004 eV (0.6% of their mean size), and by at most 0.03."], "outcome": "The top is a saddle that was converged on DFT's forces, with a negative curvature along its mode. DFT relaxations from its two sides gave the structures before and after it. Those could stop at 0.05 eV/Å, so either may be a shelf and no true minimum.", "top_above_the_reactants_eV": {"rev-vdW-DF2": 0.8, "r²SCAN+rVV10": 0.81, "optB88-vdW": 0.85, "RPBE": 1.0, "range": "0.20 eV, 23% of their mean size (0.05 eV without RPBE)"}, "top_above_the_free_molecule_eV": {"rev-vdW-DF2": 0.55, "r²SCAN+rVV10": 0.55, "optB88-vdW": 0.55, "RPBE": 1.09, "range": "0.54 eV, 79% of their mean size (0.00 eV without RPBE)", "signs": "agree"}, "reaction_energy_eV": {"rev-vdW-DF2": -0.61, "r²SCAN+rVV10": -0.82, "optB88-vdW": -0.51, "RPBE": -0.42, "range": "0.40 eV, 68% of their mean size (0.31 eV without RPBE)", "signs": "agree"}, "rates": {"about": "By transition-state theory, at kT/h over the highest in free energy of the top and the two sides, with no tunnelling, diffusion or count of equivalent paths. Where two fragments meet, a constant is per site, and is to be multiplied by both coverages. The adsorbate's atoms vibrate harmonically on a rigid slab, with imaginary modes and those under 50 cm⁻¹ raised to that, which understates the entropy of what is loosely bound.", "°C": [200, 300, 400], "forward": {"rev-vdW-DF2_zero_point_change_to_the_top_eV": -0.04, "rev-vdW-DF2_prefactor_over_the_top_at_300_°C_per_s": "8.4e+11", "log10_rate_constant_per_s": {"rev-vdW-DF2": [3.7, 5.2, 6.2], "r²SCAN+rVV10": [3.7, 5.1, 6.2], "optB88-vdW": [3.2, 4.7, 5.8], "RPBE": [1.6, 3.4, 4.7], "range": [2.1, 1.8, 1.5], "range_without_RPBE": [0.5, 0.5, 0.4]}}, "backward": {"rev-vdW-DF2_zero_point_change_to_the_top_eV": 0.0, "rev-vdW-DF2_prefactor_over_the_top_at_300_°C_per_s": "2.0e+13", "log10_rate_constant_per_s": {"rev-vdW-DF2": [-1.8, 0.9, 2.7], "r²SCAN+rVV10": [-4.0, -1.0, 1.2], "optB88-vdW": [-1.2, 1.3, 3.1], "RPBE": [-1.9, 0.8, 2.7], "range": [2.8, 2.3, 1.9], "range_without_RPBE": [2.8, 2.3, 1.9]}}, "from_the_gas": {"about": "Of an ideal gas that is trapped at every collision, and then either leaves or takes this step, on 15 sites a nm².", "collisions_per_site_and_s_at_10_Pa": [11000.0, 10000.0, 9600.0], "log10_chance_per_collision": {"rev-vdW-DF2": [-8.7, -7.6, -6.7], "r²SCAN+rVV10": [-8.8, -7.6, -6.7], "optB88-vdW": [-8.8, -7.6, -6.7], "RPBE": [-14.6, -12.4, -10.8], "range": [5.9, 4.8, 4.1], "range_without_RPBE": [0.1, 0.0, 0.0]}}}, "in_rev-vdW-DF2": {"apart": {"SiH3F*": "no bond to the slab", "F*": "F to 1 Si", "SiH3*": "Si to 1 Co and 3 Si"}, "along_the_path": {"before": {"eV_against_the_top_on_the_structures_mesh": -0.72, "parting_F1–Si2_Å": 1.62, "bonded": "no bond to the slab"}, "top": {"eV_against_the_top_on_the_structures_mesh": 0.0, "parting_F1–Si2_Å": 1.8, "bonded": "F to 1 Si"}, "after": {"eV_against_the_top_on_the_structures_mesh": -1.29, "parting_F1–Si2_Å": 2.94, "bonded": "F to 1 Si; Si to 1 Co and 2 Si"}}, "at_the_top": {"bonds_to_the_slab_Å": {"F1–Si(s)": [1.98]}, "own_bonds_Å": {"F1–Si2": 1.8, "Si2–H3": 1.49, "Si2–H4": 1.5, "Si2–H5": 1.49}, "bader_charge_e": -0.29, "bader_charges_e": {"F1": -0.92, "Si2": 2.58, "H3": -0.64, "H4": -0.66, "H5": -0.64}, "work_function_eV": {"clean": 5.15, "with_it": 5.01}, "largest_move_of_a_slab_atom_Å": 0.04, "wavenumbers_cm-1": "228i 25i 61 64 164 214 356 624 642 828 954 970 2066 2166 2183", "structure_Å": "F1 0.00 0.00 1.87; Si2 -1.48 0.84 2.48; H3 -0.68 1.81 3.28; H4 -2.72 1.57 2.08; H5 -1.94 -0.36 3.23; Si(s) 0.58 -0.34 0.02"}}, "notes": ["SiH3F* is taken as it lands from the gas, with no full bond from its Si to the slab. A form with one may be much lower, and may be the one in which it lands on another face."], "run_times": ["a search for a fragment's poses with the learned potential PET-MAD (113 atoms): 297 s on 16 vCPUs (AMD EPYC).", "a search for a step's saddles with the learned potential PET-MAD (113 atoms): 2,465 s on 16 vCPUs (Intel Xeon).", "rev-vdW-DF2 search for a saddle and its ends in our DFT code, with the learned potential PET-MAD choosing the steps (113 atoms): 442 s on 16 vCPUs (AMD EPYC).", "rev-vdW-DF2 relaxation of a slab in our DFT code (108 atoms): 32 s on 16 vCPUs (AMD EPYC).", "rev-vdW-DF2 single point on a slab in our DFT code, with a search for lower electronic states, 3 runs (108 to 113 atoms): 19 to 265 s each on 16 vCPUs (AMD EPYC).", "r²SCAN+rVV10 single point on a slab in our DFT code, with a search for lower electronic states, 2 runs (108 to 113 atoms): 115 to 186 s each on 16 vCPUs (AMD EPYC, Intel Xeon).", "optB88-vdW single point on a slab in our DFT code, with a search for lower electronic states, 2 runs (108 to 113 atoms): 45 to 169 s each on 16 vCPUs (AMD EPYC, Intel Xeon).", "RPBE single point on a slab in our DFT code, with a search for lower electronic states, 2 runs (108 to 113 atoms): 34 to 54 s each on 16 vCPUs (AMD EPYC, Intel Xeon).", "searches for saddles and their ends with a learned potential, and not DFT (113 atoms): 8 s on one shared H100.", "rev-vdW-DF2 force constants of an adsorbate by finite differences in our DFT code (113 atoms): 569 s on 16 vCPUs (Intel Xeon)."]}